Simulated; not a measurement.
{"formula": "Ca2Si", "space_group": "Pnma", "property": "point defect", "of": {"defect": "Si vacancy"}, "method": {"name": "r²SCAN supercell at one k-point, searched from several starting structures in PBEsol, corrected for its size, and set against HSE06's band edges", "program": "VASP 6.6.1, with our DFT code for the band edges and the permittivity, and pydefect 0.10.1 for the correction", "known_error": "Seven anion vacancies' levels were 0.6 eV from measured ones on average; formation energies were 0.5 eV off for Schottky and Frenkel pairs, nearly all in halides, and a like calculation of neutral oxygen vacancies was 0.8 eV off."}, "caution": "Some of these results are doubtful; see the notes after them.", "structure": {"cell": {"a": 7.619, "b": 4.815, "c": 9.007}, "sites": [["Ca", "4c", 0.0194, 0.25, 0.1776], ["Ca", "4c", 0.1537, 0.25, 0.5751], ["Si", "4c", 0.2534, 0.25, 0.8958]], "relaxed_in": "r²SCAN", "starting_structure": "a calculated one from the Materials Project"}, "values": {"host_band_gap_eV": 0.71, "stable_charges": [2, 1, 0], "further_charges_may_be_stable": true, "transition_levels": [{"charges": "+2/+1", "above_valence_band_eV": 0.41, "below_conduction_band_eV": 0.3}, {"charges": "+1/0", "above_valence_band_eV": 0.71, "below_conduction_band_eV": 0.0}], "formation_energy_with_fermi_level_at_valence_band_top_eV": {"+3": 0.21, "+2": -0.11, "+1": 0.3, "0": 1.01}, "formation_energy_with_fermi_level_in_mid_gap_eV": 0.6, "growth_for_these_energies": {"favours_the_defect": "most", "chemical_potentials_from_elements_at_0_K_eV": {"Si": -1.63}, "in_equilibrium_with": ["elemental Ca"]}, "opposite_growth": {"chemical_potentials_from_elements_at_0_K_eV": {"Si": -0.86}, "in_equilibrium_with": ["solid Ca₅Si₃ from the Materials Project"], "adds_to_formation_energy_eV": 0.78}, "unpaired_electrons": {"+2": 0, "+1": 1, "0": 2}, "capture_of_a_carrier": {"charge_before": 1, "captures": "hole", "zero_phonon_line_eV": 0.41, "relaxation_energy_eV": 0.21, "mean_phonon_energy_meV": 26, "huang_rhys_factor": 8.1, "classical_barrier_to_nonradiative_capture_eV": 0.05, "emission_peak_if_radiative_eV": null, "emission_width_at_300_K_eV": null}}, "ground_state": {"method": "r²SCAN", "program": "our DFT code", "energy_above_hull_meV_per_atom": 0, "magnetic_order": "none"}, "notes_on_the_results": {"notes": ["Charges from +4 to 0 were calculated, in a supercell of 48 atoms whose images lie 11.8 Å apart. There, at one mean-value k-point, away from Γ, VASP relaxed eleven defect structures with PBEsol, and then, with r²SCAN, the best at each charge that the defect held. A relaxation stops, often at its first step in the second functional, once it is predicted to gain under 4 meV more in the first or 8 meV in the second, and that gain is counted. One that runs out of steps may have up to 50 meV left. The size correction (after Kumagai and Oba) uses a static permittivity of 23 to 27 by axis, from our DFT code's perturbation theory with r²SCAN. That functional gives this crystal a direct gap of only 0.54 eV, so the permittivity is a rough one, from a coarse k-mesh that avoids the points of high symmetry.", "Aligned by the mean electrostatic potential, HSE06's valence-band top lies 0.10 eV below r²SCAN's, and its conduction-band bottom 0.07 eV above r²SCAN's, whose gap is 0.54 eV with the supercell's settings. Unless it is said below, a deep level stays put while those edges move, so its depth changes by that edge's shift.", "At a charge of 0 the electron has a wide orbital made of the band's own states, so that electron's energy is counted from the conduction-band bottom, and moves with it from r²SCAN to HSE06.", "At a charge of +2, its 9 nearest Ca (at first 2.98 to 3.56 Å away) move by up to 0.2 Å outwards and 0.1 Å inwards. At a charge of +1, with one unpaired electron and 66% of the atoms' spin on five Ca, its 9 nearest Ca (at first 2.98 to 3.56 Å away) move by up to 0.2 Å outwards and 0.2 Å inwards. At a charge of 0, with two unpaired electrons and 66% of the atoms' spin on seven Ca, its 9 nearest Ca (at first 2.98 to 3.56 Å away) move by up to 0.2 Å outwards and 0.2 Å inwards.", "At a charge of +1 the defect can capture a hole from the valence-band top, which frees 0.41 eV. The atoms then move, by 1.7 amu^½ Å in mass-weighted distance, and give 0.21 eV to phonons, so the emission peaks at 0.20 eV. Of that relaxation, 0.06 eV is the correction for the cell's size, mostly for the ions' polarisation beyond it. The motion and its forces are only those within the cell. By the forces that set off that motion, the phonons' mean energy is 26 meV, and so the Huang–Rhys factor is 8.1. That makes the band 0.17 eV wide at half its height in the cold, and 0.25 eV at 300 K. The two states' parabolas cross 0.05 eV up, which is the classical barrier to capture without light. Any error in HSE06's gap passes into these energies. Stiff modes rule the phonons' mean energy, so the Huang–Rhys factor is a lower bound. By these energies so much of what the capture frees goes to phonons that it would hardly give light, so its peak and width are only for information. In our tests in GaN, this method's emission peaks were 0.15 to 0.9 eV too low.", "No run was made at a negative charge, since the search stops where PBEsol shows no level of the defect's own for more electrons, so such a state isn't ruled out.", "With the Fermi level less than 0.06 eV above the valence-band top its energy is below zero, so it would form until it had pushed the Fermi level back.", "At a charge of +3, where it isn't stable, the last carriers may be the band's own, which only so small a cell holds near the defect. Each charge's spin was chosen in PBEsol, at a k-point that splits degenerate levels, so a higher one may be the true one.", "The remaining notes are on the crystal's structure and ground state.", "At its size, the gap in r²SCAN is typically 20 to 40% too narrow, by our tests, and can be under half the real one."]}, "run_times": {"this_property": ["Our DFT code, r²SCAN single point (12 atoms, 45 k-points): 7 s on 4 vCPUs (AMD EPYC).", "Our DFT code, HSE06 single point with band energies (12 atoms, 54 k-points, bands at 2 k-points): 88 s on 16 vCPUs (AMD EPYC).", "Our DFT code, r²SCAN single point with band energies (12 atoms, 72 k-points, bands at 4 k-points): 14 s on 4 vCPUs (AMD EPYC).", "Our DFT code, r²SCAN DFPT permittivity and Born charges with their ground state (12 atoms, 45 k-points): 2.3 min on 16 vCPUs (AMD EPYC).", "Our DFT code, r²SCAN DFPT Γ-point phonons with their ground state (12 atoms, 45 k-points): 6.8 min on 16 vCPUs (AMD EPYC).", "pydefect, finite-size charge corrections, 14 runs: 2 to 3 s each on 4 vCPUs, summing to 29 s.", "Its runs, timed or not, include those on the perfect crystal, and any on an element, but not those behind its hull of competing phases."]}}